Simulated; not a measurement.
{"formula": "C8H28Cu2N12O6S6", "space_group": "P-1", "property": "refractive index and optical absorption", "method": {"name": "r²SCAN+rVV10 by independent particles, moved to HSE06's gap, without excitons, local fields, phonons or spin–orbit coupling", "program": "dft", "known_error": "In our tests on three crystals of molecules or rare-gas atoms the refractive index was 6 to 9% too high, partly because their relaxed cells are denser than the measured ones."}, "notes": ["Local fields, which are strong in a molecule or a molecular ion, would lower the index most along its bonds, and can halve the birefringence, though they hardly changed a carbonate's.", "The onsets rest on HSE06's gap, which is too narrow in such crystals, and leave out excitons, which lower a real edge and so take back much of that error, or reverse it. In our two tests, that gap lay 0.3 and 0.4 eV above the measured edge of absorption.", "Coordinates of k are in the reciprocal axes of the conventional cell.", "The remaining notes are on the crystal's structure and ground state.", "r²SCAN+rVV10 puts Cu's and Ag's filled d levels too high, so such a compound's gap is typically 0.6 to 1.1 eV too narrow, and can close."], "structure": {"cell": {"a": 5.714, "b": 9.5, "c": 11.888, "alpha": 96.48, "beta": 92.31, "gamma": 102.47}, "sites": [["Cu", "2i", 0.0129, 0.047, 0.402], ["C", "2i", 0.0374, 0.1077, 0.8606], ["C", "2i", 0.0941, 0.3379, 0.2864], ["C", "2i", 0.3007, 0.2686, 0.6288], ["C", "2i", 0.4152, 0.5478, 0.98], ["O", "2i", 0.3023, 0.604, 0.053], ["O", "2i", 0.4127, 0.138, 0.0898], ["O", "2i", 0.4075, 0.5616, 0.8749], ["N", "2i", 0.0256, 0.2066, 0.9477], ["N", "2i", 0.0541, 0.4181, 0.2058], ["N", "2i", 0.1488, 0.3502, 0.6036], ["N", "2i", 0.2039, 0.0307, 0.8669], ["N", "2i", 0.3187, 0.3399, 0.3208], ["N", "2i", 0.4404, 0.3041, 0.7238], ["H", "2i", 0.0309, 0.3146, 0.5347], ["H", "2i", 0.1094, 0.4245, 0.6634], ["H", "2i", 0.1039, 0.7344, 0.0517], ["H", "2i", 0.1173, 0.5895, 0.8265], ["H", "2i", 0.1295, 0.2082, 0.0194], ["H", "2i", 0.1901, 0.4781, 0.1667], ["H", "2i", 0.2135, 0.954, 0.8018], ["H", "2i", 0.3185, 0.0467, 0.9371], ["H", "2i", 0.3502, 0.2733, 0.3779], ["H", "2i", 0.3666, 0.0891, 0.1562], ["H", "2i", 0.4266, 0.3877, 0.7833], ["H", "2i", 0.456, 0.3859, 0.2765], ["H", "2i", 0.4473, 0.7607, 0.2572], ["H", "2i", 0.5096, 0.2337, 0.1176], ["S", "2i", 0.145, 0.7628, 0.6523], ["S", "2i", 0.1637, 0.9205, 0.2568], ["S", "2i", 0.328, 0.117, 0.5385]], "relaxed_in": "r²SCAN+rVV10", "starting_structure": "a calculated one from the Materials Cloud three-dimensional crystals database, as copied in the data set Massive Atomic Diversity"}, "values": {"refractive_index_at_long_wavelengths": 1.79, "electronic_permittivity": 3.2, "refractive_index_at_589_nm": 1.83, "refractive_index_at_589_nm_by_polarisation": {"at 43° from a": 1.77, "at 23° from b": 1.84, "at 29° from c": 1.88}, "birefringence_at_long_wavelengths": 0.104, "birefringence_at_589_nm": 0.11, "abbe_number": 25, "onset_of_direct_absorption_at_1_per_μm_eV": 3.61, "onset_above_band_gap_eV": 0.32, "onset_of_direct_absorption_at_10_per_μm_eV": 4.24, "direct_absorption_at_589_nm_per_μm": 0, "efficiency_of_an_ideal_solar_cell_0.5_μm_thick_by_direct_absorption_percent": 0.6}, "ground_state": {"method": "r²SCAN+rVV10", "program": "dft", "energy_above_hull_meV_per_atom": 53, "magnetic_order": "none"}, "notes_on_the_results": {"notes": ["Every transition is moved up by 1.26 eV, which makes the least direct gap 3.30 eV, as in HSE06. That is also its band gap, to within 0.02 eV.", "The transition across r²SCAN+rVV10's least direct gap, at the zone-boundary point k = (0.5, −0.5, 0.5), is forbidden or nearly so: its Kane energy 2|p|²/m is under 0.01 eV. No transition at that point up to 3.0 eV higher has a mean Kane energy of 1 eV.", "Direct absorption that is under 1 per μm, but can still matter in a thick piece, begins at the least direct gap of 3.30 eV.", "Some polarisation reaches 1 per μm at 3.59 eV, and at 4.16 eV all of them do, a spread of 0.57 eV. The first polarisation lies at 39° from c and the last at 25° from a, 84° apart. In between, the strongest absorption falls back to 0.03 per μm, at 3.81 eV.", "Up to 10 eV, the mean ε₂, smoothed by 0.1 eV, has peaks of 1.2 at 5.0 eV and 4.4 at 7.1 eV."]}, "run_times": {"this_property": ["HSE06 single point with band energies (62 atoms, 16 k-points, bands at 4 k-points): 42 s on 32 vCPUs (Intel Xeon).", "r²SCAN+rVV10 single point with independent-particle optics (62 atoms, 30 k-points, 266 bands, k·p interpolation between the k-points): 1.8 min on 16 vCPUs (Intel Xeon).", "r²SCAN+rVV10 single point with independent-particle optics (62 atoms, 30 k-points, 1 k-point for the optics, 81 empty bands): 26 s on 16 vCPUs (AMD EPYC).", "Together these used 59 vCPU-minutes."]}}